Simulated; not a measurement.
{"formula": "Nb2WMo6", "space_group": "C2/m", "property": "plasma frequency and Fermi velocity", "method": {"name": "r²SCAN", "program": "The DFT code and BoltzTraP2 26.3.1", "known_error": "In our tests on 28 metals, its plasma frequencies missed the measured ones by 13% in the median and were mostly too high, most of all in the magnets Fe and FeSn, at 1.7 and 2.6 times the measured."}, "notes": ["The sums over the Fermi surface are at 300 K, without spin–orbit coupling. The plasma frequency is Drude's, unscreened. All electrons are taken to have one mean free path λ, which isn't calculated. Correlations that make electrons heavier are left out."], "caution": "Some of these results are doubtful; see the notes after them.", "values": {"plasma_frequency_eV": 7.16, "rms_fermi_velocity_1e5_m_per_s": 8.16, "resistivity_times_mean_free_path_1e-16_ohm_m2": 8.17, "lowest_plasma_frequency_eV": 7.05, "highest_plasma_frequency_eV": 7.22, "resistivity_times_mean_free_path_along_best_axis_1e-16_ohm_m2": 7.98, "resistivity_times_mean_free_path_along_worst_axis_1e-16_ohm_m2": 8.43}, "structure": {"cell": {"a": 13.137, "b": 4.493, "c": 5.278, "beta": 111.36}, "sites": [["Nb", "4i", 0.1127, 0, 0.5587], ["W", "2a", 0, 0, 0], ["Mo", "4i", 0.2223, 0, 0.1153], ["Mo", "4i", 0.3338, 0, 0.6702], ["Mo", "4i", 0.4451, 0, 0.2209]], "relaxed_in": "r²SCAN", "starting_structure": "a calculated one from the Alexandria database"}, "ground_state": {"method": "r²SCAN", "program": "dft", "energy_above_hull_meV_per_atom": 19, "magnetic_order": "none"}, "notes_on_the_results": {"notes": ["The plasma frequency is 7.22 eV along b, 7.21 at 19° from the normal to the bc plane and 7.05 at 19° from c, with a root mean square of 7.16. On their own k-mesh, these sums have 0.47 states per eV and atom at the Fermi level.", "The resistivity times λ is 7.98 × 10⁻¹⁶ Ω m² at 26° from the normal to the ab plane, 8.12 along b and 8.43 at 8° from [10−1], with a harmonic mean of 8.17.", "A check of the slopes at some points suggests that the interpolation makes the plasma frequency about 5% too low."]}, "run_times": {"this_property": ["r²SCAN single point with band energies, 17 runs (9 atoms, 320 k-points): from 12 s (bands at 164 k-points) to 32 s (bands at 1,277 k-points) on 16 vCPUs, summing to 5.9 min.", "BoltzTraP2, band interpolation and Boltzmann transport, 4 runs (9 atoms, 7 bands): from 7 s (164 irreducible k-points) to 61 s (2,938 irreducible k-points) on 4 vCPUs (AMD EPYC), summing to 99 s.", "BoltzTraP2, band interpolation and Boltzmann transport (9 atoms, 7 bands, 8,938 irreducible k-points): 3.8 min on 32 vCPUs (Intel Xeon).", "Together these used 3.7 vCPU-hours."]}}